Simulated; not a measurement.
{"formula": "La2TiCo16", "space_group": "R3m", "property": "plasma frequency and Fermi velocity", "method": {"name": "r²SCAN", "program": "The DFT code and BoltzTraP2 26.3.1", "known_error": "In our tests on 28 metals, its plasma frequencies missed the measured ones by 13% in the median and were mostly too high, most of all in the magnets Fe and FeSn, at 1.7 and 2.6 times the measured."}, "notes": ["BoltzTraP2 interpolated the bands from 1794 irreducible k-points. The sums over the Fermi surface are at 300 K, without spin–orbit coupling. The plasma frequency is Drude's, unscreened. All electrons are taken to have one mean free path λ, which isn't calculated. Correlations that make electrons heavier are left out.", "These are the figures of the magnetic order that is given, and can change much with that order.", "The remaining notes are on the crystal's structure and ground state.", "r²SCAN puts the magnetic metals Cr, Fe and Co too low in energy beside many of their compounds, so one that has been made can seem unstable, most of all where that element is among its competing phases.", "r²SCAN can give a metal moments that are too large, or that the real one lacks, and can choose the wrong order."], "structure": {"cell": {"a": 8.454, "c": 12.324}, "sites": [["La", "3a", 0, 0, 0], ["La", "3a", 0, 0, 0.3001], ["Ti", "3a", 0, 0, 0.5598], ["Co", "3a", 0, 0, 0.7544], ["Co", "9b", 0.1613, 0.8387, 0.8261], ["Co", "9b", 0.1692, 0.8308, 0.4873], ["Co", "9b", 0.1695, 0.8305, 0.1414], ["Co", "18c", 0.0005, 0.2858, 0.6547]], "relaxed_in": "r²SCAN", "starting_structure": "a calculated one from the Materials Project"}, "values": {"plasma_frequency_eV": 2.2, "rms_fermi_velocity_1e5_m_per_s": 1.71, "resistivity_times_mean_free_path_1e-16_ohm_m2": 25.8, "lowest_plasma_frequency_eV": 2.1, "highest_plasma_frequency_eV": 2.25, "resistivity_times_mean_free_path_along_best_axis_1e-16_ohm_m2": 24.6, "resistivity_times_mean_free_path_along_worst_axis_1e-16_ohm_m2": 28.6, "spin_polarisation_of_current_percent": 77}, "ground_state": {"method": "r²SCAN", "program": "dft", "energy_above_hull_meV_per_atom": 29, "magnetic_order": "ferrimagnetic"}, "notes_on_the_results": {"notes": ["The plasma frequency is 2.25 eV in the ab plane and 2.10 along c, with a root mean square of 2.20.", "The resistivity times λ is 24.6 × 10⁻¹⁶ Ω m² in the ab plane and 28.6 along c, with a harmonic mean of 25.8.", "The mean plasma frequency is 2.07 eV for the majority spin and 0.75 eV for the minority spin, which add in squares. In these sums the two spins have 0.21 and 0.65 states per eV and atom, with root-mean-square velocities of 3.26 and 0.67 × 10⁵ m/s. With one relaxation time, the current's spin polarisation is 77%, in favour of the majority spin."]}, "run_times": {"this_property": ["r²SCAN single point with band energies, 23 runs (19 atoms, 400 k-points, spin-polarised): from 67 s (bands at 50 k-points) to 2.5 min (bands at 160 k-points) on 16 vCPUs, summing to 42 min.", "BoltzTraP2, band interpolation and Boltzmann transport, 5 runs (19 atoms): from 6 s (24 bands, 100 irreducible k-points) to 31 s (25 bands, 1,794 irreducible k-points) on 4 vCPUs (AMD EPYC), summing to 65 s.", "Together these used 11 vCPU-hours."]}}